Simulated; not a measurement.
{"formula": "Ag2GaAlTe4", "space_group": "I-4", "property": "point defect", "of": {"defect": "Ag on Ga's site"}, "method": {"name": "r²SCAN+rVV10 supercell at one k-point, searched from several starting structures in PBEsol, corrected for its size, and set against HSE06's band edges", "program": "VASP 6.6.1, with our DFT code for the band edges and the permittivity, and pydefect 0.10.1 for the correction", "known_error": "This sort of defect wasn't checked systematically, but donors' levels deeper than 0.1 eV were 0.4 eV from measured ones on average, and anion vacancies' 0.6 eV; formation energies were 0.5 eV off for Schottky and Frenkel pairs, nearly all in halides, and a like calculation of neutral oxygen vacancies was 0.8 eV off."}, "notes": ["Charges from +2 to −4 were calculated, in a supercell of 48 atoms whose images lie 11.7 Å apart. There, at one mean-value k-point, away from Γ, VASP relaxed 21 defect structures with PBEsol, and then, with r²SCAN+rVV10, the best at each charge that the defect held. A relaxation stops, often at its first step in the second functional, once it is predicted to gain under 4 meV more in the first or 8 meV in the second, and that gain is counted. One that runs out of steps may have up to 50 meV left. The size correction (after Kumagai and Oba) uses a static permittivity of 10.6 to 10.8 by axis.", "Where Ag has a partly filled d or f shell, its levels are less sure, since r²SCAN misplaces such a shell.", "Only the nearest neighbours are listed, so longer bonds may be left out.", "The remaining notes are on the crystal's structure and ground state.", "r²SCAN+rVV10 puts Cu's and Ag's filled d levels too high, so such a compound's gap is typically 0.6 to 1.1 eV too narrow, and can close.", "With spin–orbit coupling a gap in r²SCAN+rVV10 is usually too narrow, so it needn't be nearer the real one than the gap without."], "caution": "Some of these results are doubtful; see the notes after them.", "values": {"host_band_gap_eV": 1.64, "stable_charges": [0, -1, -2], "further_charges_may_be_stable": true, "transition_levels": [{"charges": "0/-1", "above_valence_band_eV": null, "below_conduction_band_eV": null}, {"charges": "-1/-2", "above_valence_band_eV": 0.86, "below_conduction_band_eV": 0.78}], "formation_energy_with_fermi_level_at_valence_band_top_eV": {"0": null, "-1": 1.35, "-2": 2.22}, "formation_energy_with_fermi_level_in_mid_gap_eV": 0.53, "growth_for_these_energies": {"favours_the_defect": "most", "chemical_potentials_from_elements_at_0_K_eV": {"Ag": -0.12, "Ga": -1.08}, "in_equilibrium_with": ["elemental Te", "solid AgAlTe₂ from the Materials Project", "solid Ag₂Te from the Materials Project"]}, "opposite_growth": {"chemical_potentials_from_elements_at_0_K_eV": {"Ag": 0.0, "Ga": -0.46}, "in_equilibrium_with": ["solid AgAlTe₂ from the Materials Project", "solid GaTe from the Materials Project"], "adds_to_formation_energy_eV": 0.5}, "unpaired_electrons": {"-1": 1, "-2": 0}, "capture_of_a_carrier": {"charge_before": -2, "captures": "hole", "zero_phonon_line_eV": 0.87, "relaxation_energy_eV": 0.06, "mean_phonon_energy_meV": null, "huang_rhys_factor": null, "classical_barrier_to_nonradiative_capture_eV": null, "emission_peak_if_radiative_eV": 0.8, "emission_width_at_300_K_eV": 0.13}}, "structure": {"cell": {"a": 6.339, "c": 12.021}, "sites": [["Ag", "2a", 0, 0, 0], ["Ag", "2c", 0, 0.5, 0.25], ["Ga", "2b", 0, 0, 0.5], ["Al", "2d", 0, 0.5, 0.75], ["Te", "8g", 0.2305, 0.25, 0.6254]], "relaxed_in": "r²SCAN+rVV10", "starting_structure": "a calculated one from the Open Quantum Materials Database"}, "ground_state": {"method": "r²SCAN+rVV10", "program": "our DFT code", "energy_above_hull_meV_per_atom": 1, "magnetic_order": "none"}, "notes_on_the_results": {"notes": ["Aligned by the mean electrostatic potential, HSE06's valence-band top lies 0.29 eV below r²SCAN+rVV10's, and its conduction-band bottom 0.18 eV above r²SCAN+rVV10's, whose gap is 1.18 eV with the supercell's settings. These values leave out spin–orbit coupling, which narrows the ground state's gap by 0.17 eV. Unless it is said below, a deep level stays put while those edges move, so its depth changes by that edge's shift.", "The level (0/−1) isn't given: a further hole may well be held like the one before it, but this method can't show how deeply. It isn't known whether the defect can turn positive.", "At a charge of −2, it has 4 Te at 2.74 Å, where Ga had 4 Te at 2.63 Å. At a charge of −1, with one unpaired electron and 46% of the atoms' spin on three Te and one Ag, it has 4 Te at 2.73 Å, where Ga had 4 Te at 2.63 Å.", "At a charge of −2 the defect can capture a hole from the valence-band top, which frees 0.87 eV. The atoms then move, by 1.8 amu^½ Å in mass-weighted distance, and give 0.06 eV to phonons, so the emission peaks at 0.80 eV. Of that relaxation, 0.03 eV is the correction for the cell's size, mostly for the ions' polarisation beyond it. The motion and its forces are only those within the cell. They relax too little within the cell for the phonons' energy to be told from noise, but by a classical estimate the band is 0.13 eV wide at half its height at 300 K. As it came, that energy is 27 meV, for a Huang–Rhys factor of 2.3, which is only for information. The two states' parabolas cross 2.6 eV up, which is the classical barrier to capture without light. Any error in HSE06's gap passes into these energies. With so little relaxation the barrier can't be told from noise either. In our tests in GaN, this method's emission peaks were 0.15 to 0.9 eV too low.", "These further numbers aren't settled. By r²SCAN+rVV10's own states, at +2, +1, 0, −1, −2 and −4, (0/−1) lies 0.15 eV inside the valence band. A carrier in a wide orbital is counted from its band edge there, and moves with it from r²SCAN to HSE06. The energy of so spread a hole depends on the cell. At its one k-point, the perfect crystal's highest filled level lies 0.29 eV below the valence-band top.", "These numbers aren't settled, and are only for information. With the Fermi level at the valence-band top, the formation energy came out at 1.31 eV or less at a charge of 0. A bound isn't a run's energy, but that of the next charge with a weakly bound carrier added.", "With the Fermi level at the valence-band top, the formation energy is 2.05 eV at a charge of +2, 1.63 eV at +1 and 6.76 eV at −4. By these runs those charges are never stable, and in a larger cell the defect may not keep them.", "With the Fermi level less than 0.53 eV below the conduction-band bottom its energy is below zero, so it would form until it had pushed the Fermi level back."]}, "run_times": {"this_property": ["Our DFT code, r²SCAN single point, 2 runs (8 atoms): 11 s (36 k-points) and 14 s (144 k-points) on 4 vCPUs.", "Our DFT code, r²SCAN single point with band energies, 3 runs (8 atoms): from 9 s (75 k-points, bands at 4 k-points) to 19 s (36 k-points, bands at 62 k-points) on 4 vCPUs (AMD EPYC), summing to 39 s.", "Our DFT code, HSE06 single point with band energies (8 atoms, 75 k-points, bands at 4 k-points): 2.1 min on 16 vCPUs (AMD EPYC).", "Our DFT code, r²SCAN DFPT Γ-point phonons, permittivity and Born charges with their ground state (8 atoms, 5×5×5 k-mesh, 7×7×7 k-mesh for the density and further k-points of its own for the field's response): 86 s on 16 vCPUs (AMD EPYC).", "pydefect, finite-size charge corrections, 24 runs: 2 s each on 4 vCPUs (Intel Xeon), summing to 48 s.", "Its runs, timed or not, include those on the perfect crystal, and any on an element, but not those behind its hull of competing phases."]}}